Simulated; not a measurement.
{"formula": "Mg3Pt4Cu", "space_group": "P4/mmm", "property": "orbital make-up of the electronic states", "method": {"name": "r²SCAN, with Löwdin's projections of the states", "program": "our DFT code", "known_error": "In our tests on 61 crystals, our DFT code and VASP agreed within 0.05 eV on a centre and 1 point on a share nine times in ten, but another choice of orbitals often changes a share by 10 to 60% of itself, and typically moves a centre by 0.1 eV, or by 0.3 for an early metal's d and 0.7 for a metal's p."}, "notes": ["Our DFT code projects the states on free atoms' orbitals, made orthogonal by Löwdin's method, and our own script averages over energy, so counts and shares are approximate.", "A shell's centre is the mean energy of the middle 80% of its filled states, over all its element's atoms, and its marks are the means around their 10% and 90% points. Its count includes its share of the bonds, so a formally empty shell has one too.", "Energies are from the Fermi level, and states are counted down to −12 eV. A shell may have gaps between its marks, so its centre is a mean and needn't be a level. Weight in a distant band can pull a mark far out, and the centre too.", "Densities of states are of both spins, and are converged to about 5%, except beside narrow peaks and in dips. Those at the Fermi level are averaged over about 0.1 eV, so beside a steep edge they take in its tail.", "These states are calculated without spin–orbit coupling, which would split Pt 5d."], "caution": "Some of these results are doubtful; see the notes after them.", "structure": {"cell": {"a": 4.088, "c": 7.125}, "sites": [["Mg", "1a", 0, 0, 0], ["Mg", "1b", 0, 0, 0.5], ["Mg", "1c", 0.5, 0.5, 0], ["Pt", "4i", 0, 0.5, 0.2547], ["Cu", "1d", 0.5, 0.5, 0.5]], "relaxed_in": "r²SCAN", "starting_structure": "a calculated one from the Alexandria database"}, "values": {"filled_shells": {"Pt 5d": {"electrons_per_atom": 9.3, "centre_eV": -3.09, "lower_mark_eV": -4.9, "upper_mark_eV": -1.3}, "Cu 3d": {"electrons_per_atom": 9.8, "centre_eV": -2.29, "lower_mark_eV": -4.1, "upper_mark_eV": -1.0}}, "states_at_the_fermi_level_per_eV_per_atom": 0.24, "mean_states_per_eV_per_atom_in_ranges_from_the_fermi_level": {"−1.5 to 0 eV": 0.73, "−0.3 to 0 eV": 0.27, "0 to 0.3 eV": 0.24, "0 to 1.5 eV": 0.21}, "shares_at_the_fermi_level_percent": {"Pt 5d": 42, "Cu 3d": 5, "the rest": 52}, "states_at_the_fermi_level_per_eV_per_atom_of_its_element": {"Pt 5d": 0.2, "Cu 3d": 0.11}}, "ground_state": {"method": "r²SCAN", "program": "our DFT code", "energy_above_hull_meV_per_atom": 10, "magnetic_order": "none"}, "notes_on_the_results": {"notes": ["Within 1.5 eV of the Fermi level the density of states, per eV and atom and averaged over about 0.1 eV, is highest (1.22) at −1.30 eV. Within 1.5 eV of the Fermi level it is lowest (0.18) at +0.95 eV.", "The rest of the states lies in shells that aren't named, such as most elements' outer s, or in no orbital, as between the atoms. At the Fermi level it is so large that the named shells are a poor description. Most metals' empty p shells aren't projected on, so their neighbours' counts and shares take in part of that weight.", "The remaining notes are on the crystal's structure and ground state.", "The crystal's relaxation began in space group Pmma with 16 atoms in the primitive cell, and ended within 0.03 Å of the higher symmetry of space group P4/mmm."]}, "run_times": {"this_property": ["Our DFT code, r²SCAN single point with density of states (8 atoms, 405 k-points, 2,304-point k-mesh for the density of states): 52 s on 4 vCPUs (Intel Xeon)."]}}